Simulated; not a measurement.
{"formula": "RbBiMnCl6", "space_group": "P-31c", "property": "magnetic ordering temperature, exchange couplings and magnons", "method": {"name": "r²SCAN+U+rVV10 (U = 1.7 eV on Mn) fit to collinear orders' energies, with a classical Monte Carlo", "program": "The DFT code and UppASD 6.0.2", "known_error": "On oxides and fluorides with a U it was mostly too low, and came within a quarter of the measured ordering temperature for 7 of 9 in our first test but only 1 of 11 in a second, where it gave 0.1 to 2 times the measured one, and it was far too high for a ferromagnetic iodide."}, "notes": ["These values belong to the calculated collinear order, which may well not be the real one, and another order would have others.", "The couplings are from the energies of collinear orders, with the relaxed crystal held. 9 runs were made, in cells of up to 36 atoms. The k-meshes have 8 to 32 points.", "The model leaves out anisotropy, which can hold a collinear order against a small gain.", "The Curie–Weiss temperature is much rougher than an ordering temperature, and can have the wrong sign where couplings compete.", "A coupling's neighbours are the number of such pairs that an atom of its first site has, on average.", "With the same couplings, quantum spins S would have mean-field and Curie–Weiss temperatures (S + 1)/S times as large as these classical ones.", "With a U the couplings and magnons may still be too strong. Classical spins order too low, which can hide that in the temperature.", "The values leave out spin–orbit coupling.", "The remaining notes are on the crystal's structure and ground state.", "In our tests on five chlorides and bromides, the gap in r²SCAN with a U was up to 1.5 eV too narrow.", "With spin–orbit coupling a gap in r²SCAN+U+rVV10 is usually too narrow, so it needn't be nearer the real one than the gap without.", "r²SCAN+U+rVV10 can choose the wrong magnetic order, or give one to a crystal that really has none."], "caution": "Some of these results are doubtful; see the notes after them.", "values": {"curie_temperature_K": null, "mean_field_temperature_K": null, "curie_weiss_temperature_K": -1.3, "model_keeps_the_order": false, "magnon_bandwidth_meV": null, "mean_spins_with_what_they_induce_μB": {"Mn": 5.0}, "chief_couplings": [{"pair": "Mn–Mn", "distance_Å": 6.86, "neighbours": 6, "J_meV": -0.05}, {"pair": "Mn–Mn", "distance_Å": 7.99, "neighbours": 6, "J_meV": -0.01}]}, "structure": {"cell": {"a": 6.863, "c": 13.882}, "sites": [["Rb", "2b", 0, 0, 0], ["Bi", "2c", "1/3", "2/3", 0.25], ["Mn", "2d", "2/3", "1/3", 0.25], ["Cl", "12i", 0.0189, 0.3829, 0.6419]], "relaxed_in": "r²SCAN+U+rVV10 (U = 1.7 eV on Mn)", "starting_structure": "a calculated one from the Alexandria database"}, "ground_state": {"method": "r²SCAN+U+rVV10", "program": "dft", "energy_above_hull_meV_per_atom": 23, "magnetic_order": "ferromagnetic", "kind_of_order_is_decided_in_this_method": false}, "notes_on_the_results": {"notes": ["They are fitted to E = −Σ J e·e over pairs of unit vectors, so a positive J favours parallel spins. There are 2 couplings, out to 8.0 Å, which take in those of longer bonds. The fit misses the energies by 0.01 meV per spin, where those energies span 0.22 meV per spin. One of the orders lies 0.22 meV per spin below the calculated order.", "All of one atom's couplings add up to: Mn −0.34 meV.", "Cooled in UppASD, the model ends in a spiral with a period of about 10 Å, 0.24 meV per spin below this order. In that state the Mn–Mn pairs at 6.86 Å that are parallel in this order have a mean cosine of −0.50, and the Mn–Mn pairs at 7.99 Å that are parallel in this order have a mean cosine of −0.05.", "In a classical Monte Carlo (UppASD) the cooled state orders at 0.19 K, against 0.58 K in mean field. Since that state isn't the collinear order that was calculated, neither of its temperatures is given as a value.", "The remaining notes are on the crystal's structure and ground state.", "The magnetic order is undecided, since the lowest states are too close to rank with confidence.", "The gap depends on the order: in r²SCAN+U+rVV10 and on the same k-points, another state, with opposed spins and no net moment, has a gap that is 0.05 eV wider."]}, "run_times": {"this_property": ["r²SCAN+U+rVV10 single point, 2 runs (18 atoms, 32 k-points, spin-polarised): 35 to 51 s each on 4 vCPUs (Intel Xeon).", "r²SCAN+U+rVV10 single point, 7 runs (36 atoms, spin-polarised): from 15 s (12 k-points) to 33 s (8 k-points) on 16 vCPUs (Intel Xeon), summing to 2.5 min.", "UppASD, classical Heisenberg Monte Carlo temperature scan with the model's ground state (2 spins and 12 couplings per cell, supercells of some thousands of spins): 41 s on 16 vCPUs (AMD EPYC).", "Together these used 57 vCPU-minutes."]}}